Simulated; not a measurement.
{"formula": "CoP2", "space_group": "P2_1/c", "property": "the band gap in the modified Becke–Johnson potential, a semilocal stand-in for a hybrid", "method": {"name": "the mBJ potential, starting from the crystal as relaxed in r²SCAN", "program": "VASP 6.6.1", "run_in": "mBJ", "in_general": "Tran and Blaha's potential (2009) is made for gaps. It is self-consistent on the ground state's structure and magnetic order, without spin–orbit coupling. In our tests against measured gaps, it erred by 0.2 eV without bias for 29 common s–p semiconductors, where r²SCAN was 0.55 too low. mBJ averaged 0.7 too low for wide-gap insulators, 0.4 for empty d shells and 1.3 for copper(I). Open d shells can be far off. VASP gives the potential and its levels, and our own scripts find the band edges.", "caveats": ["The authors of mBJ fitted its two parameters to the measured band gaps of 23 solids, and this crystal may have been among them."]}, "values": {"band_gap_in_mBJ_in_eV": 0.49, "excess_of_the_least_direct_gap_over_the_band_gap_in_mBJ_in_eV": 0}, "structure": {"cell": {"a": 5.519, "b": 5.523, "c": 5.586, "beta": 114.34}, "sites": [["Co", "4e", 0.2279, 0.0019, 0.2123], ["P", "4e", 0.1607, 0.1279, 0.8187], ["P", "4e", 0.3424, 0.6262, 0.1327]], "relaxed_in": "r²SCAN", "starting_structure": "a measured one from the Crystallography Open Database"}, "notes_on_the_results": {"notes": ["Band gap in mBJ, by VASP, on the structure that r²SCAN gave: 0.49 eV, direct, at the zone-boundary point k = (0.5, 0, 0). Here k is in the reciprocal axes of the conventional cell.", "The potential's strength c, which follows from the cell's mean of |∇ρ|/ρ, is 1.16. Becke and Johnson's own potential has c = 1.", "Band gap in r²SCAN itself, by our DFT code in the ground state: 0.56 eV, indirect, from the zone-boundary point k = (0.5, 0, 0) to a point near k = (0.04, 0, 0.22)."]}, "run_times": {"this_calculation": ["VASP, mBJ ground state and band-edge search (12 atoms, 128 k-points): 5.5 min on 16 vCPUs (AMD EPYC)."]}}